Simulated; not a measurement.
{"formula": "Pt4AgB", "space_group": "C2/c", "property": "optical response and colour of a metal", "method": {"name": "r²SCAN", "program": "dft", "known_error": "In our tests on 21 metals, its reflectance near 633 nm missed the measured one by 4 percentage points in the median, but by 19 to 28 in copper, TiN and AuAl₂, and in an earlier test by 38 in VN."}, "notes": ["The spectrum is that of independent particles, without local fields or spin–orbit coupling. The free electrons' damping isn't calculated, but taken as 0.1 eV. The transitions between bands are smeared by 0.1 eV, and their lifetimes, which would smooth peaks and dips, are left out.", "A reflectance is a flat surface's at normal incidence, and the colour is that of its mirror reflection in daylight. They and ε are means over polarisations. The film is free-standing and has that mean ε, and the sunlight is AM1.5G. The sphere is far smaller than the wavelength, and a value for a range is a mean over photon energy.", "The lowest plasmon is taken as the first energy at which ε₁ rises through zero with an ε₂ under 2, or under 5 if that zero is sharp. The strongest peak of energy loss can lie far higher. Over 8 eV ε₁ often grazes zero, so the plasmon can be many eV wide, and another zero could have counted. Its energy hasn't been tested against measurement."], "structure": {"cell": {"a": 12.866, "b": 4.984, "c": 5.709, "beta": 107.41}, "sites": [["Pt", "8f", 0.0945, 0.0719, 0.9397], ["Pt", "8f", 0.197, 0.4008, 0.6421], ["Ag", "4e", 0, 0.4226, 0.25], ["B", "4c", 0.25, 0.25, 0]], "relaxed_in": "r²SCAN", "starting_structure": "a calculated one from the Alexandria database"}, "values": {"unscreened_plasma_energy_of_free_electrons_eV": 4.49, "least_unscreened_plasma_energy_over_polarisations_eV": 4.02, "polarisation_of_plasmon_and_onset": "in the direction in which the crystal conducts best", "lowest_plasmon_eV": 22.89, "interband_onset_eV": null, "reflectance_percent": {"450 nm": 51, "550 nm": 58, "633 nm": 62, "650 nm": 63}, "permittivity_at_633_nm": {"ε1": -8.0, "ε2": 18}, "interband_ε2": {"0.5 eV": 87, "0.75 eV": 59, "1 eV": 41, "1.25 eV": 33, "1.5 eV": 29, "2 eV": 17, "3 eV": 9.8, "5 eV": 7.8}, "plasmonic_quality_−ε1/ε2_at_633_nm": 0.44, "colour_CIELAB": {"L*": 81, "a*": 1, "b*": 6, "C*": 6}, "sunlight_absorbed_by_an_opaque_piece_percent": 36, "daylight_through_a_10_nm_film_percent": 27, "width_of_hyperbolic_range_eV": 0.0, "absorption_of_a_small_sphere_in_water_um2_per_um3": {"400 to 700 nm": 20, "700 to 1350 nm": 4.4}, "mean_interband_ε2_from_800_to_2500_nm": 46}, "ground_state": {"method": "r²SCAN", "program": "dft", "energy_above_hull_meV_per_atom": 73, "magnetic_order": "none"}, "notes_on_the_results": {"notes": ["The free electrons' plasma energy is 4.49 eV (4.8 along b, 4.6 at 31° from a and 4.0 at 13° from c). The plasmon is given for light polarised in the direction in which the crystal conducts best. That polarisation's ε₁ first rises through zero at 3.59 eV, but with an ε₂ of 7.9 that is too damped to count as a plasmon. The lowest zero that is sharp, or has little loss, is the plasmon at 22.89 eV.", "For light polarised in the direction in which the crystal conducts best, the ε₂ of the transitions between bands is already over 1 at 0.3 eV, the lowest energy that is looked at, so no onset is given. A clear window, in which it stays under 1 just above the plasmon, is looked for only where the plasmon lies under 5 eV.", "At 633 nm, depending on the polarisation, the reflectance runs from 59 to 67%, a contrast of 8 points.", "The absorption of a small sphere of it in water has no strong, clear peak between 0.5 and 5 eV, but rises to 52 μm² per μm³ by 5 eV. The sphere's plasmon needs ε₁ near −3.5 and a small ε₂.", "From 3.06 eV to 3.91 eV, ε₁ is negative for one polarisation and positive for another, and that is the widest of several such stretches. But to count as hyperbolic it has to be larger in size than ε₂ in both, and no such range is 0.05 eV wide. Within that stretch it comes nearest at 3.70 eV, where ε is −0.75 + 7.5i at 5° from a and 0.96 + 9.6i nearly perpendicular to the ab plane."]}, "run_times": {"this_property": ["r²SCAN single point with independent-particle optics (12 atoms, 360 k-points, 190 bands, k·p interpolation between the k-points): 46 s on 16 vCPUs (AMD EPYC)."]}}